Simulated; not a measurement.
{"formula": "GaTe", "space_group": "C2/m", "property": "the electronic and static permittivities, Born charges and optical vibrations at Γ", "method": {"name": "the dielectric response, starting from the crystal as relaxed in RPBE", "program": "our DFT code", "run_in": "RPBE", "as_run": ["Our DFT code calculated the response to a field and the vibrations at Γ by perturbation theory in RPBE, for the relaxed crystal. The k-mesh may be coarse for the vibrations. It wasn't refined further, since a small error in their forces would change the static permittivity by under 4%."], "by_quantity": ["birefringence: RPBE, of the electrons alone, at long wavelengths; in size", "refractive index: RPBE, of the electrons alone, at long wavelengths"], "in_general": "Perturbation theory gives the electronic permittivity and, except in most magnets, the Born charges. Where it can't take the ground state's functional, another stands in. Harmonic vibrations give the ions' part. Against measurements, r²SCAN's electronic permittivity was typically 5% off (HSE06's 2%), at worst 31% high or 66% low, and the top frequency 3%. Across 120 crystals, r²SCAN's static permittivity was typically 4% off below 20, and 21% above. Our DFT code gives the electrons' response and force constants. A repeat uses VASP. Our own scripts take slopes where runs give only forces or Berry phases, impose symmetry and sum rules, find the modes, and apply Gonze and Lee's formulas.", "caveats": ["In our tests r²SCAN's ε∞ was 7% above measurement in GaAs, but 29% in Cu₂O, whose band edge has d states."]}, "notes": ["Our DFT code calculated the response to a field and the vibrations at Γ by perturbation theory in RPBE, for the relaxed crystal. The k-mesh may be coarse for the vibrations. It wasn't refined further, since a small error in their forces would change the static permittivity by under 4%."], "caution": "Some of these results are doubtful; see the notes after them.", "structure": {"cell": {"a": 21.957, "b": 4.193, "c": 12.387, "beta": 117.62}, "sites": [["Ga", "4i", 0.06, 0, 0.0868], ["Ga", "4i", 0.2738, 0, 0.6862], ["Ga", "4i", 0.3534, 0, 0.5948], ["Te", "4i", 0.0579, 0, 0.3075], ["Te", "4i", 0.3137, 0, 0.3521], ["Te", "4i", 0.3634, 0, 0.9277]], "relaxed_in": "RPBE", "starting_structure": "a measured one from the Crystallography Open Database"}, "values": {"electronic_permittivity": 6.2, "static_permittivity": 8.3, "refractive_index": 2.491, "birefringence": 1.011, "lowest_optical_vibration_at_Γ_in_cm⁻¹": 37, "highest_vibration_at_Γ_without_the_longitudinal_shift_in_cm⁻¹": 262, "highest_vibration_at_Γ_with_the_longitudinal_shift_in_cm⁻¹": 262}, "notes_on_the_results": {"notes": ["Electronic permittivity ε∞, with the ions held: 7.79 along b, and from 3.17 to 7.64 in the plane of a and c, with a mean of 6.20. Well below the gap and above the vibrations, the mean gives a refractive index of 2.491, and the birefringence is 1.011. Light that passes straight through the layers has indices of 2.765 and 2.792, which differ by 0.027. In RPBE, whose gaps are usually too narrow, the least direct gap is only 1.46 eV, so the index and the figures that follow from it may be too large. In our tests r²SCAN's ε∞ was 7% above measurement in GaAs, but 29% in Cu₂O, whose band edge has d states.", "Born charges in e, as means over directions: Ga1 +1.68 (principal values +0.40, +2.23 and +2.42), Ga2 +1.65 (principal values +0.32, +2.21 and +2.43), Ga3 +1.60 (principal values +0.34, +2.22 and +2.26), Te1 −1.60 (principal values −2.29, −2.16 and −0.34), Te2 −1.61 (principal values −2.37, −2.07 and −0.39), Te3 −1.73 (principal values −2.61, −2.25 and −0.32).", "Static permittivity, with the ions free and the cell held: 10.6 along b, and from 3.23 to 11.0 in the plane of a and c, with a mean of 8.26. For a field straight across the layers it is 3.23. Of the 2.06 that the ions add to the mean, 0.89 comes from the vibration at 158 cm⁻¹ (kinetic energy 65% Ga and 35% Te), 0.60 from that at 128 cm⁻¹ (52% Ga and 48% Te) and 0.25 from that at 183 cm⁻¹ (72% Ga and 28% Te). The polar vibrations' mean frequency, weighted by what each adds and taken over inverse squares, is 146 cm⁻¹. That leaves out those under 100 cm⁻¹, which together add only 0.06.", "Optical vibrations at Γ, without the longitudinal shift, run from 37 to 262 cm⁻¹, and number 33. The lowest one's kinetic energy is 67% Te and 33% Ga, and the highest one's 93% Ga. With the field that a long polar wave brings, the polar vibrations reach 255 cm⁻¹ at most, so the highest frequency is still the 262 of one that isn't polar."], "on_the_method": {"caveats": ["In RPBE, whose gaps are usually too narrow, the least direct gap is only 1.46 eV, so the index and the figures that follow from it may be too large.", "Its layers, chains or molecules are all but unbound in this functional, so its volume probably depends on where the relaxation stopped."]}}, "run_times": {"this_calculation": ["Our DFT code, RPBE DFPT Γ-point phonons, permittivity and Born charges with their ground state (12 atoms, 60 k-points, 160-point k-mesh for the field's response in a reduced basis): 13 min on 16 vCPUs (Intel Xeon)."]}}